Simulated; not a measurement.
{"formula": "In3P", "space_group": "R-3m", "property": "band gap", "method": {"name": "HSE06, without phonons or spin–orbit coupling, but for the values that name the coupling", "program": "dft", "known_error": "In our tests HSE06 closed several narrow gaps, of up to 0.3 eV, and an optical one of 0.75 eV. A zero can also be false where the real crystal has a lower symmetry."}, "structure": {"cell": {"a": 3.875, "c": 22.26}, "sites": [["In", "3a", 0, 0, 0], ["In", "6c", 0, 0, 0.2358], ["P", "3b", 0, 0, 0.5]], "relaxed_in": "r²SCAN+rVV10", "starting_structure": "a calculated one from the Alexandria database"}, "values": {"band_gap_eV": 0.0, "band_gap_with_spin_orbit_eV": 0.0}, "ground_state": {"method": "r²SCAN+rVV10", "program": "dft", "energy_above_hull_meV_per_atom": 77, "band_gap_eV": 0.0, "magnetic_order": "none"}, "notes_on_the_results": {"notes": ["When HSE06 is made self-consistent with spin–orbit coupling, there is still no gap."]}, "run_times": {"this_property": ["HSE06 single point with band energies (4 atoms, 196 k-points, bands at 6 k-points): 9 s on 16 vCPUs (AMD EPYC).", "r²SCAN+SOC single point with band energies (4 atoms, 338 k-points, with a search for the band edges over many further k-points): 8 s on 16 vCPUs (AMD EPYC).", "HSE06+SOC single point with band energies (4 atoms, 196 k-points, bands at 4 k-points): 64 s on 16 vCPUs (AMD EPYC).", "r²SCAN single point, 2 runs (4 atoms): 5 s (100 k-points) and 25 s (2,704 k-points) on 4 vCPUs (Intel Xeon).", "r²SCAN single point with band energies (4 atoms, 500 k-points, bands at 276 k-points): 11 s on 4 vCPUs (Intel Xeon).", "Together these used 24 vCPU-minutes."]}}